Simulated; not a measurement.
{"material": "amorphous Ga₂₁Te₇₉", "nominal_atomic_percent": {"Ga": 21.0, "Te": 79.0}, "how_its_cells_were_made": "A learned potential (a NEP) cooled 6 melts of about 100 atoms (starting temperature 1200 K) at 0.7 K/ps, under 0.3 GPa, and another, PET-MAD, annealed them. VASP, in r²SCAN+rVV10 without spin, then relaxed each glass's atoms and volume at 0 K. The melts were cooled under a load, which was chosen to bring six trial glasses near their measured densities. So fast a quench leaves more disorder than a real glass has, and the composition may really crystallise or unmix.", "cell": "Number 1 of 6. One cell's values scatter about the glass's.", "atoms_in_the_cell": {"Ga": 22, "Te": 82}, "structure": {"method": "A learned potential's quench, last relaxed in r²SCAN+rVV10 by our DFT code.", "cubic_cell_side_angstrom": 15.334, "positions_angstrom": {"Ga": [[14.51, 5.03, 3.42], [3.48, 13.7, 15.01], [7.69, 10.45, 3.06], [13.68, 0.92, 4.88], [2.67, 1.16, 11.85], [3.12, 7.28, 12.74], [6.56, 9.07, 6.44], [10.48, 0.35, 8.16], [11.54, 12.24, 9.49], [3.24, 4.42, 10.09], [5.66, 5.76, 4.6], [10.81, 6.55, 13.55], [0.81, 13.23, 12.66], [10.28, 8.39, 9.84], [13.11, 1.87, 1.4], [8.64, 1.4, 11.03], [9.6, 5.11, 10.09], [9.2, 9.71, 14.82], [4.67, 2.54, 4.87], [6.13, 3.26, 1.43], [7.83, 6.69, 1.48], [10.29, 10.51, 6.38]], "Te": [[7.06, 7.42, 8.38], [2.78, 6.2, 15.18], [7.15, 11.13, 11.65], [4.69, 8.14, 4.86], [15.05, 2.44, 3.14], [14.3, 5.38, 7.64], [0.71, 10.64, 13.12], [8.1, 14.51, 7.83], [0.19, 1.39, 11.03], [14.96, 14.06, 10.51], [8.29, 5.65, 3.97], [12.04, 4.44, 10.65], [5.93, 0.7, 1.0], [1.25, 6.35, 4.29], [11.67, 11.1, 2.75], [6.94, 14.89, 10.27], [12.12, 13.76, 7.39], [15.07, 14.26, 14.91], [4.18, 14.33, 6.35], [10.58, 10.5, 12.77], [11.42, 3.86, 1.36], [9.83, 6.65, 7.88], [3.41, 9.91, 13.21], [11.09, 1.25, 4.65], [9.72, 12.91, 5.38], [7.1, 1.58, 5.1], [6.78, 5.12, 15.08], [2.32, 13.61, 3.0], [0.69, 3.34, 6.87], [1.11, 8.73, 2.91], [4.19, 8.17, 9.18], [12.6, 5.38, 5.28], [13.39, 10.45, 0.65], [3.23, 5.7, 7.72], [13.63, 5.64, 0.99], [7.84, 2.28, 13.29], [7.67, 3.48, 9.8], [6.09, 8.72, 1.77], [0.64, 4.79, 10.58], [11.18, 0.82, 10.69], [11.47, 4.02, 13.38], [12.74, 9.54, 6.3], [2.03, 10.61, 5.84], [8.93, 7.15, 11.77], [8.65, 0.71, 0.08], [4.88, 5.69, 11.68], [11.98, 14.89, 1.96], [0.46, 12.68, 6.76], [13.06, 7.82, 13.1], [5.72, 12.53, 0.3], [1.79, 11.97, 0.83], [12.35, 7.97, 4.07], [12.9, 8.1, 10.34], [6.71, 9.18, 14.33], [0.88, 3.82, 14.77], [2.34, 13.89, 8.38], [14.1, 13.99, 3.5], [3.24, 2.47, 14.09], [7.18, 13.28, 13.45], [0.59, 7.8, 0.38], [7.02, 12.57, 4.39], [10.65, 13.52, 11.64], [5.45, 4.27, 6.82], [9.44, 10.69, 8.89], [2.65, 1.03, 5.24], [13.7, 10.75, 9.68], [14.48, 1.08, 7.33], [8.76, 8.88, 4.93], [1.76, 9.16, 8.2], [9.32, 11.65, 1.31], [8.27, 2.99, 3.01], [14.15, 1.57, 14.3], [10.61, 2.65, 7.01], [12.5, 12.23, 14.03], [0.95, 7.42, 11.33], [4.89, 11.06, 9.89], [3.34, 13.95, 12.38], [4.0, 1.93, 9.74], [5.98, 11.52, 7.26], [2.76, 0.47, 1.09], [4.2, 4.24, 2.92], [10.22, 7.56, 0.67]]}}, "density": {"method": "The volume that VASP's r²SCAN+rVV10 gave after the learned potential's quench.", "known_error": "It was about 4% under the measured density in 32 chalcogenide glasses and films.", "g_per_cm3": 5.53}, "thermal_conductivity": {"method": "Calculated by the harmonic theory of Allen and Feldman, in r²SCAN+rVV10 without spin, by our plane-wave PAW DFT code. That relaxed the cell's atoms again at its volume, to 0.003 eV/Å, and found its force constants by perturbation theory, at 420 eV and Γ. They were interpolated to 4×4×4 wavevectors. The long-ranged forces of the Born charges are left out in this cell, where the filled and empty levels at that k-point, which may be a defect's, lie within 0.5 eV, and the levels there are smeared by 0.05 eV. A mode's diffusivity sums its couplings to the others by the heat flux, and we gave that sum's delta function a Gaussian's standard deviation of 0.27 meV, which is four spacings of the lower half of the modes. The modes have Bose–Einstein statistics, and the structure is frozen at every temperature. Anharmonicity, the long free paths of sound waves, any electrons' heat and a film's interfaces are left out.", "known_error": "It usually reads low, and it failed its check on changes. For about 35 chalcogenide glasses and films at room temperature, it gave a median of about 0.75 of the measured value, and 0.6 to 1.15 for eight in ten. Most bulk selenides read about 0.7, as did Ge₂Sb₂Te₅, the best-measured film, while one laboratory's films and two Te-rich glasses mostly read high. It followed the changes among bulk Ge–Ga–Se glasses, but among like tellurides it did worse than assuming none. Other temperatures are unchecked, and many such glasses soften or crystallise below 600 K.", "at_300_k_w_per_m_k": 0.118, "along_x_y_and_z_at_300_k_w_per_m_k": [0.0937, 0.13, 0.129], "by_temperature_w_per_m_k": {"100 K": 0.112, "150 K": 0.115, "200 K": 0.117, "250 K": 0.117, "300 K": 0.118, "400 K": 0.118, "500 K": 0.118, "600 K": 0.118}}, "run_times": ["r²SCAN+rVV10 relaxation, perturbation theory and Allen–Feldman sums in our DFT code (104 atoms): 5,208 s on 16 vCPUs (AMD EPYC)."]}